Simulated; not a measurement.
{"formula": "Nb3Te2Se4", "space_group": "P3m1", "property": "relaxed structure and formation energy", "method": {"name": "r²SCAN+rVV10", "program": "dft", "known_error": "On layered crystals in our tests, it missed measured formation enthalpies by 0.08 eV per atom and volumes by 1.9% on average. Its competing phases and elements may have used any of our builds. Put on one zero, their energies agreed within 0.13 meV per atom in nine of ten, but about one magnetic run in fifty ended in another state."}, "notes": ["A learned potential took the relaxation's first steps, and DFT finished it. No distortion of lower symmetry was looked for, except any that an order of spins or orbitals brings, so the crystal may be unstable against one.", "The values with spin–orbit coupling rest on a further run, with no atom moved and the spins started along c. All the others leave it out.", "The hull is built from a list of measured and predicted phases of these elements, in the same method. Most of those were relaxed by a learned potential and then loosely by DFT, which in a few left the potential's cell as it was.", "In our tests the cohesive energies of 22 transition metals missed by 0.4 eV per atom on average, and a compound carries its elements' errors in proportion.", "The states at the Fermi level are averaged over about 0.1 eV.", "A label such as Nb1 counts that element's sites, in the structure's order.", "The formation energy is relative to bcc Nb, trigonal Te and trigonal Se.", "Our list of phases has no other structure of this formula, so none was compared.", "r²SCAN+rVV10 can give a metal moments that are too large, or that the real one lacks, and can choose the wrong order."], "caution": "Some of these results are doubtful; see the notes after them.", "structure": {"cell": {"a": 3.537, "c": 20.664}, "sites": [["Nb", "1a", 0, 0, 0], ["Nb", "1a", 0, 0, 0.3591], ["Nb", "1b", "1/3", "2/3", 0.6706], ["Te", "1b", "1/3", "2/3", 0.0915], ["Te", "1b", "1/3", "2/3", 0.9087], ["Se", "1a", 0, 0, 0.591], ["Se", "1a", 0, 0, 0.7504], ["Se", "1b", "1/3", "2/3", 0.2792], ["Se", "1b", "1/3", "2/3", 0.4388]], "relaxed_in": "r²SCAN+rVV10", "before_relaxation": {"source": "a calculated one from the Alexandria database", "space_group": "P3m1", "cell": {"a": 3.52, "c": 21.726}, "sites": [["Nb", "1a", 0, 0, 0], ["Nb", "1a", 0, 0, 0.3578], ["Nb", "1b", "1/3", "2/3", 0.6714], ["Te", "1b", "1/3", "2/3", 0.0891], ["Te", "1b", "1/3", "2/3", 0.9109], ["Se", "1a", 0, 0, 0.5946], ["Se", "1a", 0, 0, 0.7483], ["Se", "1b", "1/3", "2/3", 0.2809], ["Se", "1b", "1/3", "2/3", 0.4346]]}}, "values": {"formation_energy_eV_per_atom": -0.821, "energy_above_hull_meV_per_atom": 47, "cohesive_energy_eV_per_atom": 4.84, "band_gap_eV": 0.0, "states_at_fermi_level_per_eV_per_atom": 0.45, "unenhanced_sommerfeld_coefficient_mJ_per_K2_per_mol_of_atoms": 1.06, "density_g_per_cm3": 6.3, "volume_Å3_per_atom": 24.88, "magnetic_order": "antiferromagnetic", "kind_of_order_is_decided_in_this_method": false, "net_moment_μB_per_formula_unit": 0.0, "formation_energy_with_spin_orbit_eV_per_atom": -0.82, "band_gap_with_spin_orbit_eV": 0.0, "states_at_fermi_level_with_spin_orbit_per_eV_per_atom": 0.45, "dimensions_of_bonding": 2, "is_polar": true, "nearest_neighbours_Å": {"Nb–Se": 2.62, "Nb–Te": 2.78}, "neighbours": {"Nb1": "6 Te at 2.78 Å and 6 Nb at 3.54 Å [NbTe₆ trigonal prism]", "Nb2 and Nb3": "6 Se at 2.62 to 2.63 Å and 6 Nb at 3.54 Å [NbSe₆ trigonal prism]", "Te1 and Te2": "3 Nb at 2.78 Å", "Se1, Se2, Se3 and Se4": "3 Nb at 2.62 to 2.63 Å"}, "lowest_mixture_of_other_formulas": [{"formula": "Nb5Se8", "space_group": "P6_3/mmc", "share_of_atoms": 0.722, "formation_energy_eV_per_atom": -1.054, "structure_is_by_analogy": true}, {"formula": "NbTe4", "space_group": "P4/ncc", "share_of_atoms": 0.278, "formation_energy_eV_per_atom": -0.385, "structure_is_from": "the Materials Project"}], "energy_above_that_mixture_meV_per_atom": 47}, "notes_on_the_results": {"notes": ["Through its 6 Te, Nb1 shares edges with 6 Nb. Through their 6 Se, Nb2 and Nb3 each share edges with 6 Nb.", "The strongest bonds, judged by their lengths, form layers, and the shortest contact between those is Se–Se at 3.75 Å.", "The magnetic order is undecided, since the lowest states are too close to rank with confidence."]}, "run_times": {"relaxation_and_ground_state": ["The learned potential PET-MAD, first guess at the structure, which DFT may not use (9 atoms): 12 s on 4 vCPUs (AMD EPYC).", "r²SCAN+rVV10 single point, 2 runs (9 atoms): 13 s (242 k-points, light settings) and 26 s (98 k-points, spin-polarised) on 4 vCPUs (AMD EPYC).", "r²SCAN+rVV10 single point, 18 runs (spin-polarised, light settings): from 8 s (9 atoms, 288 k-points) to 68 s (36 atoms, 72 k-points) on 16 vCPUs (AMD EPYC), summing to 7.0 min.", "r²SCAN+rVV10 relaxation, 4 runs (spin-polarised): from 21 s (9 atoms, 450 k-points, 2 steps) to 43 s (18 atoms, 225 k-points, 5 steps) on 16 vCPUs (AMD EPYC), summing to 2.0 min.", "r²SCAN+rVV10 single point with band energies (18 atoms, 225 k-points, bands at 68 k-points, spin-polarised): 65 s on 16 vCPUs (AMD EPYC).", "r²SCAN+rVV10 single point with density of states (18 atoms, 64 k-points, 512-point k-mesh for the density of states, spin-polarised): 35 s on 16 vCPUs (AMD EPYC).", "r²SCAN+rVV10+SOC single point with density of states (18 atoms, 64 k-points, 512-point k-mesh for the density of states): 71 s on 16 vCPUs (AMD EPYC).", "Together these used 3.2 vCPU-hours."]}}